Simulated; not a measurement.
{"material": "Al(111) on Sr-ended SrVO₃(001) (cubic perovskite structure)", "family": "metal films on ceramics with which they would react", "design": {"metal": "Al(111)", "substrate": "SrVO3(001):Sr"}, "interface": "Al(111) on Sr-ended SrVO₃(001) (cubic perovskite structure)", "metal_structure": "fcc", "model": "A clean film on a clean face, at 0 K. It is strained to a common cell with at least six of its atoms to a layer, and never to a smaller one or a multiple of that, even where the two lattices match, so it usually meets the face at many different sites. The work of adhesion is the work to part them, or twice the metal's surface energy if that is less. The contact angle follows from it by the Young–Dupré equation.", "method": "r²SCAN+rVV10 with PAW at 450 eV, in the DFT code. The learned potential PET-MAD searched for the face's reconstruction and the film's placing, and DFT relaxed the lowest that it found, with the ceramic's lower half held and the film's outer layers rigid. There is no dipole correction. Each material's crystal and surface energy, and an insulator's band edges, were calculated once beforehand, and aren't among this design's timed runs.", "check_against_measurements": {"summary": "This method failed its check. On 45 pairs that would react, changes in the work of adhesion were 1.3 J/m² from those of liquid drops, mostly read at second hand, where 0.45 was allowed and predicting none gives 0.94. Under half of the large changes had the right sign. The drops' works were divided by 0.78, for temperature. A real drop lies on the products of its reaction, while this film lies on the unreacted crystal. The angle was not scored, and the height and any barrier are unchecked.", "properties": {}}, "warnings": ["This face's ending names its highest atoms, or an ionic crystal's highest cation, which needn't make up its whole outer plane."], "caution": "Some of these results are doubtful; see the notes after them.", "work_of_adhesion_J_per_m2": 1.06, "work_to_part_J_per_m2": 1.06, "work_to_part_before_sides_relax_J_per_m2": 2.02, "work_to_part_by_PET_MAD_J_per_m2": 0.92, "given_back_as_sides_relax_J_per_m2": {"film": 0.59, "ceramic": 0.36}, "contact_angle_degrees": 88, "metal_surface_energy_J_per_m2": 1.03, "ceramic_surface_energy_mean_of_both_faces_J_per_m2": 1.51, "first_layer_above_highest_ceramic_atom_angstrom": 2.46, "first_layer_to_nearest_ceramic_atom": {"Al–Sr": {"least_angstrom": 3.26, "mean_angstrom": 3.42, "film_atoms": 12, "film_atoms_near_the_least": 10, "near_means_within_angstrom": 0.35}, "Al–O": {"least_angstrom": 1.78, "mean_angstrom": 3.05, "film_atoms": 12, "film_atoms_near_the_least": 4, "near_means_within_angstrom": 0.35}, "Al–V": {"least_angstrom": 3.96, "mean_angstrom": 4.96, "film_atoms": 12, "film_atoms_near_the_least": 4, "near_means_within_angstrom": 0.35}}, "in_the_top_angstrom_of_a_cell_of_the_bare_face": "1 O and 1 Sr", "area_angstrom2": 87.5, "film_principal_strains": [0.0642, -0.0062], "angle_as_laid_between_film_shortest_in_plane_bond_and_face_shortest_repeat_degrees": 0.0, "k_mesh": [3, 3, 1], "crystals": ["SrVO₃ is indexed in Pm-3m, with a = 3.818 Å, as DFT relaxed it. It started from the Crystallography Open Database's entry 1512117, which PET-MAD relaxed first."], "structure_relaxed_by_PET_MAD": {"cell_angstrom": [[3.818, 7.636, 0.0], [-7.636, 7.636, 0.0], [0.0, 0.0, 30.515]], "elements": ["Sr", "Sr", "Sr", "Sr", "Sr", "Sr", "O", "O", "O", "O", "O", "O", "V", "V", "V", "V", "V", "V", "O", "O", "O", "O", "O", "O", "O", "O", "O", "O", "O", "O", "Sr", "Sr", "Sr", "Sr", "Sr", "Sr", "O", "O", "O", "O", "O", "O", "V", "V", "V", "V", "V", "V", "O", "O", "O", "O", "O", "O", "O", "O", "O", "O", "O", "O", "Sr", "Sr", "Sr", "Sr", "Sr", "Sr", "O", "O", "O", "O", "O", "O", "V", "V", "V", "V", "V", "V", "O", "O", "O", "O", "O", "O", "O", "O", "O", "O", "O", "O", "Al", "Al", "Al", "Al", "Al", "Al", "Al", "Al", "Al", "Al", "Al", "Al", "Al", "Al", "Al", "Al", "Al", "Al", "Al", "Al", "Al", "Al", "Al", "Al", "Al", "Al", "Al", "Al", "Al", "Al", "Al", "Al", "Al", "Al", "Al", "Al", "Al", "Al", "Al", "Al", "Al", "Al", "Al", "Al", "Al", "Al", "Al", "Al"], "positions_angstrom": [[-3.846, 3.877, 14.902], [-3.867, 7.648, 15.014], [-3.818, 11.458, 14.954], [-7.584, 7.616, 15.039], [0.03, 3.772, 14.92], [0.008, 7.622, 14.964], [-1.955, 1.978, 15.344], [-1.876, 5.662, 15.381], [-1.886, 9.623, 15.368], [-5.716, 5.754, 15.0], [-5.725, 9.508, 15.001], [1.89, 5.599, 15.465], [-1.918, 1.908, 13.11], [-1.899, 5.726, 13.097], [-1.904, 9.536, 13.087], [-5.734, 5.736, 13.177], [-5.724, 9.533, 13.183], [1.907, 5.729, 13.074], [-0.001, 9.54, 13.206], [-3.788, 5.741, 13.171], [-3.79, 9.534, 13.181], [-3.848, 13.37, 13.19], [-0.027, 1.895, 13.181], [0.008, 5.727, 13.217], [-1.907, 3.82, 13.181], [-1.901, 7.632, 13.256], [-1.911, 11.434, 13.154], [-5.73, 7.634, 13.108], [-5.724, 11.474, 13.16], [1.908, 7.626, 13.27], [-3.831, 3.836, 11.174], [-3.848, 7.635, 11.191], [-3.816, 11.447, 11.184], [0.029, 0.006, 11.192], [0.009, 3.792, 11.174], [-0.002, 7.64, 11.164], [-1.922, 1.89, 11.263], [-1.889, 5.742, 11.261], [-1.897, 9.518, 11.257], [-5.73, 5.715, 11.238], [-5.727, 9.557, 11.238], [1.897, 5.753, 11.259], [-1.909, 1.909, 9.314], [-1.909, 5.727, 9.314], [-1.909, 9.545, 9.314], [-5.727, 5.727, 9.314], [-5.727, 9.545, 9.314], [1.909, 5.727, 9.314], [0.0, 9.545, 9.314], [-3.818, 5.727, 9.314], [-3.818, 9.545, 9.314], [-3.818, 13.362, 9.314], [-0.0, 1.909, 9.314], [-0.0, 5.727, 9.314], [-1.909, 3.818, 9.314], [-1.909, 7.636, 9.314], [-1.909, 11.454, 9.314], [-5.727, 7.636, 9.314], [1.909, 3.818, 9.314], [1.909, 7.636, 9.314], [-3.815, 3.817, 7.322], [-3.815, 7.635, 7.322], [-3.815, 11.453, 7.322], [-7.633, 7.635, 7.322], [0.003, 3.817, 7.322], [0.003, 7.635, 7.322], [1.91, 9.542, 7.396], [-1.907, 5.724, 7.396], [-1.907, 9.542, 7.396], [-1.907, 13.36, 7.396], [-5.725, 9.542, 7.396], [1.91, 5.724, 7.396], [-1.907, 1.912, 5.61], [-1.907, 5.73, 5.61], [-1.907, 9.548, 5.61], [-5.725, 5.73, 5.61], [-5.725, 9.548, 5.61], [1.911, 5.73, 5.61], [0.006, 9.548, 5.5], [-3.812, 5.73, 5.5], [-3.812, 9.548, 5.5], [-3.812, 13.365, 5.5], [0.006, 1.912, 5.5], [0.006, 5.73, 5.5], [-1.897, 3.811, 5.5], [-1.897, 7.629, 5.5], [-1.897, 11.446, 5.5], [-5.715, 7.629, 5.5], [-5.715, 11.446, 5.5], [1.92, 7.629, 5.5], [0.82, 15.323, 18.346], [2.0, 13.163, 17.17], [4.25, 10.588, 18.214], [-1.932, 15.573, 18.308], [-0.149, 11.636, 18.241], [1.788, 9.806, 17.123], [2.915, 7.729, 18.358], [-3.045, 12.954, 18.212], [2.042, 17.374, 17.15], [3.805, 15.241, 18.241], [5.612, 13.089, 17.257], [-0.551, 18.084, 18.243], [0.872, 17.186, 20.468], [2.418, 14.623, 20.478], [4.007, 12.146, 20.427], [-2.027, 17.236, 20.486], [-0.486, 14.611, 20.524], [1.202, 12.125, 20.475], [2.721, 9.594, 20.43], [-3.283, 14.639, 20.518], [-1.712, 12.073, 20.463], [-0.116, 9.601, 20.339], [5.271, 14.611, 20.489], [-0.772, 19.776, 20.431], [0.683, 18.866, 22.711], [2.274, 16.32, 22.711], [3.865, 13.775, 22.711], [5.456, 11.23, 22.711], [-0.589, 16.32, 22.711], [1.002, 13.775, 22.711], [2.592, 11.23, 22.711], [4.183, 8.685, 22.711], [-1.862, 13.775, 22.711], [-0.271, 11.23, 22.711], [1.32, 8.685, 22.711], [2.91, 6.14, 22.711], [0.896, 15.472, 25.015], [2.486, 12.927, 25.015], [4.077, 10.382, 25.015], [-1.968, 15.472, 25.015], [-0.377, 12.927, 25.015], [1.214, 10.382, 25.015], [2.804, 7.836, 25.015], [-3.24, 12.927, 25.015], [2.168, 18.017, 25.015], [3.759, 15.472, 25.015], [5.35, 12.927, 25.015], [-0.695, 18.017, 25.015]]}, "structure_relaxed_by_DFT": {"cell_angstrom": [[3.818, 7.636, 0.0], [-7.636, 7.636, 0.0], [0.0, 0.0, 30.515]], "elements": ["Sr", "Sr", "Sr", "Sr", "Sr", "Sr", "O", "O", "O", "O", "O", "O", "V", "V", "V", "V", "V", "V", "O", "O", "O", "O", "O", "O", "O", "O", "O", "O", "O", "O", "Sr", "Sr", "Sr", "Sr", "Sr", "Sr", "O", "O", "O", "O", "O", "O", "V", "V", "V", "V", "V", "V", "O", "O", "O", "O", "O", "O", "O", "O", "O", "O", "O", "O", "Sr", "Sr", "Sr", "Sr", "Sr", "Sr", "O", "O", "O", "O", "O", "O", "V", "V", "V", "V", "V", "V", "O", "O", "O", "O", "O", "O", "O", "O", "O", "O", "O", "O", "Al", "Al", "Al", "Al", "Al", "Al", "Al", "Al", "Al", "Al", "Al", "Al", "Al", "Al", "Al", "Al", "Al", "Al", "Al", "Al", "Al", "Al", "Al", "Al", "Al", "Al", "Al", "Al", "Al", "Al", "Al", "Al", "Al", "Al", "Al", "Al", "Al", "Al", "Al", "Al", "Al", "Al", "Al", "Al", "Al", "Al", "Al", "Al"], "positions_angstrom": [[-3.856, 3.882, 14.855], [-3.879, 7.636, 14.988], [-3.817, 11.45, 14.92], [-7.583, 7.618, 15.003], [0.032, 3.759, 14.881], [0.009, 7.616, 14.92], [-1.952, 1.973, 15.286], [-1.887, 5.664, 15.313], [-1.872, 9.615, 15.292], [-5.719, 5.756, 14.993], [-5.728, 9.501, 14.995], [1.876, 5.616, 15.377], [-1.917, 1.906, 13.114], [-1.903, 5.725, 13.104], [-1.907, 9.535, 13.094], [-5.739, 5.736, 13.163], [-5.721, 9.526, 13.17], [1.908, 5.721, 13.084], [-0.001, 9.538, 13.185], [-3.796, 5.742, 13.153], [-3.796, 9.528, 13.168], [-3.845, 13.365, 13.175], [-0.025, 1.892, 13.167], [0.003, 5.72, 13.196], [-1.911, 3.817, 13.153], [-1.899, 7.632, 13.227], [-1.915, 11.441, 13.136], [-5.733, 7.632, 13.1], [-5.724, 11.46, 13.146], [1.903, 7.623, 13.237], [-3.826, 3.832, 11.176], [-3.839, 7.632, 11.191], [-3.816, 11.447, 11.184], [0.02, 0.005, 11.192], [0.005, 3.796, 11.178], [-0.001, 7.637, 11.172], [-1.921, 1.888, 11.251], [-1.892, 5.742, 11.249], [-1.899, 9.52, 11.248], [-5.733, 5.718, 11.227], [-5.727, 9.552, 11.229], [1.897, 5.746, 11.251], [-1.909, 1.909, 9.314], [-1.909, 5.727, 9.314], [-1.909, 9.545, 9.314], [-5.727, 5.727, 9.314], [-5.727, 9.545, 9.314], [1.909, 5.727, 9.314], [0.0, 9.545, 9.314], [-3.818, 5.727, 9.314], [-3.818, 9.545, 9.314], [-3.818, 13.362, 9.314], [0.0, 1.909, 9.314], [0.0, 5.727, 9.314], [-1.909, 3.818, 9.314], [-1.909, 7.636, 9.314], [-1.909, 11.454, 9.314], [-5.727, 7.636, 9.314], [1.909, 3.818, 9.314], [1.909, 7.636, 9.314], [-3.815, 3.817, 7.322], [-3.815, 7.635, 7.322], [-3.815, 11.453, 7.322], [-7.633, 7.635, 7.322], [0.003, 3.817, 7.322], [0.003, 7.635, 7.322], [1.91, 9.542, 7.396], [-1.907, 5.724, 7.396], [-1.907, 9.542, 7.396], [-1.907, 13.36, 7.396], [-5.725, 9.542, 7.396], [1.91, 5.724, 7.396], [-1.907, 1.912, 5.61], [-1.907, 5.73, 5.61], [-1.907, 9.548, 5.61], [-5.725, 5.73, 5.61], [-5.725, 9.548, 5.61], [1.911, 5.73, 5.61], [0.006, 9.548, 5.5], [-3.812, 5.73, 5.5], [-3.812, 9.548, 5.5], [-3.812, 13.365, 5.5], [0.006, 1.912, 5.5], [0.006, 5.73, 5.5], [-1.897, 3.811, 5.5], [-1.897, 7.629, 5.5], [-1.897, 11.446, 5.5], [-5.715, 7.629, 5.5], [-5.715, 11.446, 5.5], [1.92, 7.629, 5.5], [0.836, 15.363, 18.289], [1.987, 13.172, 17.098], [4.245, 10.611, 18.148], [-1.932, 15.556, 18.246], [-0.211, 11.685, 18.151], [1.768, 9.808, 17.063], [2.912, 7.722, 18.296], [-3.054, 12.937, 18.142], [2.09, 17.358, 17.066], [3.815, 15.244, 18.181], [5.614, 13.105, 17.164], [-0.552, 18.052, 18.171], [0.871, 17.2, 20.407], [2.396, 14.586, 20.408], [3.979, 12.15, 20.383], [-2.049, 17.236, 20.419], [-0.488, 14.607, 20.451], [1.174, 12.093, 20.398], [2.675, 9.601, 20.343], [-3.288, 14.618, 20.45], [-1.725, 12.075, 20.406], [-0.152, 9.602, 20.259], [5.263, 14.609, 20.427], [-0.808, 19.766, 20.351], [0.698, 18.878, 22.66], [2.288, 16.333, 22.66], [3.879, 13.788, 22.66], [5.47, 11.243, 22.66], [-0.575, 16.333, 22.66], [1.016, 13.788, 22.66], [2.606, 11.243, 22.66], [4.197, 8.697, 22.66], [-1.848, 13.788, 22.66], [-0.257, 11.243, 22.66], [1.334, 8.697, 22.66], [2.925, 6.152, 22.66], [0.91, 15.485, 24.964], [2.5, 12.939, 24.964], [4.091, 10.394, 24.964], [-1.954, 15.485, 24.964], [-0.363, 12.939, 24.964], [1.228, 10.394, 24.964], [2.819, 7.849, 24.964], [-3.226, 12.939, 24.964], [2.182, 18.03, 24.964], [3.773, 15.485, 24.964], [5.364, 12.939, 24.964], [-0.681, 18.03, 24.964]]}, "notes_on_the_results": {"known_limit": "The work to part is the strained film's, while the metal's surface energy is the unstrained one. The contact angle, the cap on the work of adhesion and any interface energy therefore mix the two, and may be biased where the strain changes the film's area by over 5%, as it does in this cell. The size of that bias wasn't calculated. There is no Hubbard U, and no spin unless the metal is a magnet, so the oxide's metal ions at the cut face may be poorly described. ", "warnings": ["The ceramic's top, from which the height is taken, is at its highest O, and 0.33 Å above the bare face's. Of the atoms in its outer 1 Å, 4 of 6 O have risen by 0.24 to 0.33 Å and 2 of 6 Sr have risen by 0.11 to 0.13 Å. The rest have kept their heights within 0.1 Å.", "By PET-MAD's energies of known phases, these two would react, by 0.43 eV an atom. This is their contact before any new phase has grown."]}, "run_times": ["search of a film's placings with PET-MAD (138 atoms): 97 s on 16 vCPUs (Intel Xeon).", "r²SCAN+rVV10 relaxation of a slab, 5 runs (48 to 138 atoms): 20 to 779 s each on 16 vCPUs (AMD EPYC, Intel Xeon)."]}